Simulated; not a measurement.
{"series": "Guests put into the same voids of amorphous Ru₃₇Ta₃₇N₂₆, in which only the guest changes", "guest": "Ga", "host": "amorphous Ru₃₇Ta₃₇N₂₆", "what": "One extra Ga atom, put in turn into each cell's roomiest void and the roomiest that lies 4.5 Å or more from that, and the lowest way that was found out of the place in which it comes to rest. That can be the site of a host atom, which it has pushed away. These are single hops, often uphill or with neighbours moving too, and not a path across the film.", "method": "Plane-wave PAW DFT in our DFT code, in neutral cells at the host's own lattice, with a Gaussian smearing of 0.1 eV and no vibrational terms. r²SCAN relaxed the atoms to about 0.025 eV/Å, and ran climbing-image elastic bands to 0.06, at the one k-point (¼, ¼, ¼) and without the program's default test that a top has only one unstable direction. Its energies are single points with a search for lower electronic states, on a shifted 2×2×2 mesh, with a smooth cutoff centred on 510 eV, and are extrapolated to no smearing. PBEsol and RPBE have the same structures, scaled to the host's volume in that functional, with no relaxation or search of their own, so a very low barrier can come out negative. They start from r²SCAN's state, or for a foreign guest from V to Ni afresh, with a moment on it.", "search": "The learned potential PET-MAD-S 1.6 let the guest fall, up to six times, to any lower state that it found within 2 Å or behind a barrier under 0.3 eV. It then pulled it in up to 16 directions until it rested in a well 2 Å or more away, and relaxed up to six of those paths. r²SCAN ran up to four of the lowest. From r²SCAN's start, another learned potential then made bands to up to 32 points around the guest, and r²SCAN ran up to three of the lowest. Where r²SCAN met a lower start, both searches proposed again from there, for up to six rounds in all. r²SCAN's lowest band from the last start that moves the guest 1.8 Å or more is given, with any that ends in a well preferred.", "definitions": "The solution energy is the cell's with the guest, less the host's and that of an atom of the guest's element. Where the host relaxed to a lower state once the guest was taken out, that state is the reference (host_settled_by_eV). The barrier is the path's top over its start, and the top over the element is the sum of those two. Any settling of the glass along the path counts in its top and end. An element's reference is its crystal, relaxed in each functional: orthorhombic (α) Ga. A rate is (kT/h) exp(−barrier/kT), with that prefactor assumed, for a guest that is already at the start. It ignores the hop back, and so is no rate of diffusion. Neighbours lie within 0.45 Å of the sum of the two covalent radii. Charges and volumes are Bader's, and are null where the program warned of unstable basins at or beside the guest, and for Be, whose charges proved erratic. Moments are Hirshfeld's, and in a host that is otherwise no magnet a small one on the cell alone may be an artefact. atoms_near lists those within 3.6 Å of the guest, by their x, y and z from it in Å. band is at the one k-point, and gives each image's distance of the guest from its start in Å, and its energy in eV. Of the other bands, an unfinished one was usually stopped as too high, so its top is no saddle, and one to no well ends under 0.05 eV below its top. band's_warnings are the program's own codes. estimated_change_at_a_relaxed_volume_eV comes from the pressures and the bulk modulus, and isn't included in any value.", "lab_check": "This missed its check. It rests on three loose measurements of Cu's activation energy, with a mark of 25% on average. The last probably includes the energy of solution, and our mean top over the element is 58% under it. We found no value that we could use for amorphous Ta–N, Ta–Si–N, Ti–Si–N, W–N or a carbide. In 32 scored cases in metallic glasses the same barrier was on average 53% off, and too low in all. So these single hops' barriers and rates shouldn't be taken for those of long-range diffusion. No solution energy was checked.", "known_errors": "Sites differ, so in nitrides and carbides a case's mean solution energy has a standard error of about 0.24 eV (34% of its typical size), and its mean barrier one of 0.23 eV (18%). In other hosts those are 0.16 eV (26%) and 0.18 eV (16%). A missed path leaves a barrier too high, and a missed site leaves a solution energy too high and usually its barrier too low. A settling of the glass that no run exposed counts as binding, and leaves a solution energy too low. The later rounds of the search lowered the first round's top by over 0.1 eV in 161 of 791 voids. In 5% of hops the motion across the top is chiefly the host's, so the barrier of the guest's own step may differ. In 15 cases, a search twice as hard from another seed moved 90 solution energies by a mean of 0.24 eV (31% of their mean size): 22 down and 14 up by over 0.1 eV, and at worst by 2.0. It moved 88 barriers by a mean of 0.29 eV (22% of their mean size): 22 down and 24 up by over 0.1 eV, and at worst by 2.5. It moved those 15 cases' mean barriers by a mean of 0.16 eV (12% of their mean size). Going from the one k-point to the mesh moved 1309 barriers of voids and vacancies by a mean of 0.05 eV (5% of their mean size), and a 3×3×3 mesh then moved 16 voids' barriers by a mean of 0.02 eV (1% of their mean size). VASP's r²SCAN, on the same structures, differed from 23 barriers by a mean of 0.005 eV (0.5% of their mean size). The test of a top's order left 13 voids' barriers unchanged, 12 of them in metallic glasses. Three more, in trial cells of nitrides, gave no comparison, as the repeat found a lower start. No larger cell was tried.", "the_host": {"cells": "3 periodic cells with no surface, chosen from four or five for a low energy and no strong Bragg peak, though so small a cell can be partly ordered or demixed. Learned potentials quenched them from the melt (NEP89, under 1 GPa, at about 40 and 100 K/ps), with springs to keep hot anions from pairing. The learned PET-MAD-S 1.6 annealed each briefly and kept whichever of 540 or more local disturbances, swaps of unlike atoms among them, lowered it, and r²SCAN relaxed it to about zero stress. Such a glass can still settle further, and a deposited film can be more porous, less pure or crystalline.", "atoms_in_a_cell": {"N": 28, "Ru": 40, "Ta": 40}, "in_r²SCAN_without_spin": {"density_g_cm3": 13.24, "one_cell's_rough_bulk_modulus_GPa": 230, "states_at_the_Fermi_level_per_eV_and_atom": 0.48, "mean_Bader_charges_e": {"N": -1.59, "Ru": -0.57, "Ta": 1.68}}}, "over_the_voids": {"solution_energy_eV": {"count": 6, "mean": {"r²SCAN": 0.78, "PBEsol": 0.52, "RPBE": 0.75}, "r²SCAN's_range": [0.11, 1.45], "r²SCAN's_standard_error": 0.18, "methods'_agreement_beyond_0.05_eV": {"on_each_member's_sign": {"agree": 5, "disagree": 1}, "on_each_pair's_order": {"agree": 12, "disagree": 1, "too_close_to_tell": 2}}}, "barrier_eV": {"count": 6, "mean": {"r²SCAN": 1.33, "PBEsol": 1.32, "RPBE": 1.2}, "r²SCAN's_range": [0.53, 3.16], "r²SCAN's_standard_error": 0.38, "methods'_agreement_beyond_0.05_eV": {"on_each_member's_sign": {"agree": 6, "disagree": 0}, "on_each_pair's_order": {"agree": 14, "disagree": 0, "too_close_to_tell": 1}}}, "top_over_the_element_eV": {"count": 6, "mean": {"r²SCAN": 2.11, "PBEsol": 1.84, "RPBE": 1.96}, "r²SCAN's_range": [1.5, 3.27], "r²SCAN's_standard_error": 0.28, "methods'_agreement_beyond_0.05_eV": {"on_each_member's_sign": {"agree": 6, "disagree": 0}, "on_each_pair's_order": {"agree": 12, "disagree": 2, "too_close_to_tell": 1}}}}, "voids": [{"cell": 1, "solution_energy_eV": {"PBEsol": 0.09, "RPBE": 0.62}, "barrier_eV": {"PBEsol": 0.86, "RPBE": 0.67}, "top_over_the_element_eV": {"PBEsol": 0.96, "RPBE": 1.29}, "end_over_start_eV": {"PBEsol": 0.63, "RPBE": 0.44}, "log10_of_the_hop's_rate_per_s": {"100 °C": {"r²SCAN": 2.0, "PBEsol": 1.2, "RPBE": 3.8, "spread": 2.6}, "400 °C": {"r²SCAN": 7.1, "PBEsol": 6.7, "RPBE": 8.1, "spread": 1.4}}, "in_r²SCAN": {"start's_distance_from_the_void_Å": 0.8, "at_the_start": {"neighbours": {"Ru": {"count": 5, "shortest_Å": 2.53, "mean_Å": 2.66}, "Ta": {"count": 4, "shortest_Å": 2.59, "mean_Å": 2.8}}, "charge_e": 0.1, "volume_Å³": 13.3, "moment_μB": 0.0, "atoms_near": "N -1.40 2.04 0.03; Ru -0.84 -1.16 -2.09; Ru 0.44 2.25 -1.09; Ru 0.95 -0.39 2.36; Ta 0.41 -2.56 0.07; Ta -0.99 1.43 1.99; Ru -2.67 -0.01 -0.22; N 1.98 -1.76 -0.88; N -0.02 0.64 -2.82; Ta 1.86 -0.09 -2.22; Ru -1.56 -1.81 1.75; Ta 2.98 -0.48 0.50; N 0.93 1.68 2.65; N -1.31 -2.89 -1.11"}, "host_atoms_displaced_over_1_Å_at_the_start": {"N": 1}, "rise_in_the_cell's_pressure_on_insertion_GPa": 1.79, "estimated_change_at_a_relaxed_volume_eV": {"solution_energy": -0.06, "barrier": -0.04}, "at_the_top": {"neighbours": {"Ru": {"count": 5, "shortest_Å": 2.57, "mean_Å": 2.72}, "Ta": {"count": 4, "shortest_Å": 2.51, "mean_Å": 2.79}}, "charge_e": -0.15, "volume_Å³": 14.8, "moment_μB": 0.0, "atoms_near": "Ta 0.41 -2.39 -0.66; Ru -1.61 -1.55 1.27; Ta -0.67 1.80 1.71; Ru -0.34 2.10 -1.46; Ru 1.55 0.39 2.28; Ru -0.93 -0.83 -2.49; N -1.75 2.27 0.06; Ru -2.79 0.23 -0.78; N 2.02 -1.48 -1.50; Ta 2.92 -0.15 -0.06; Ta 1.71 0.33 -2.64; N -1.42 -2.62 -1.61; N -0.17 0.97 -3.24; N 1.23 2.53 1.90; N 2.94 1.91 0.10; Ru 2.44 -1.94 1.73"}, "moving_most_across_the_top": "Ru, 2.8 Å from the guest", "at_the_end": {"neighbours": {"Ru": {"count": 4, "shortest_Å": 2.42, "mean_Å": 2.59}, "Ta": {"count": 5, "shortest_Å": 2.58, "mean_Å": 2.72}}, "charge_e": -0.37, "volume_Å³": 15.3, "moment_μB": 0.0}, "jump_Å": 2.25, "neighbours_left_behind": 4, "other_atoms_that_moved_over_1_Å": ["Ru 1.7", "N 1.5", "Ta 1.1"], "band": [[0.0, 0.0], [0.1, 0.13], [0.1, 0.33], [0.2, 0.58], [0.4, 0.83], [0.6], [0.7, 0.86], [1.3, 0.9], [2.0, 0.62], [2.2, 0.58]], "other_bands'_tops_eV": ["1.60", "2.19 (unfinished)", "2.42 (unfinished)", "2.88 (unfinished)"], "moved_with_spin": false, "rise_in_the_cell's_pressure_from_start_to_top_GPa": 0.53}}, {"cell": 1, "took_the_site_of_a_host_atom": "Ta", "solution_energy_eV": {"r²SCAN": 0.11, "PBEsol": 0.05, "RPBE": -0.23}, "barrier_eV": {"r²SCAN": 3.16, "PBEsol": 3.12, "RPBE": 3.0}, "top_over_the_element_eV": {"r²SCAN": 3.27, "PBEsol": 3.18, "RPBE": 2.77}, "end_over_start_eV": {"r²SCAN": 0.7, "PBEsol": 0.63, "RPBE": 0.62}, "log10_of_the_hop's_rate_per_s": {"100 °C": {"r²SCAN": -29.8, "PBEsol": -29.3, "RPBE": -27.6, "spread": 2.2}, "400 °C": {"r²SCAN": -10.5, "PBEsol": -10.2, "RPBE": -9.3, "spread": 1.2}}, "in_r²SCAN": {"start's_distance_from_the_void_Å": 2.8, "at_the_start": {"neighbours": {"N": {"count": 1, "shortest_Å": 2.32, "mean_Å": 2.32}, "Ru": {"count": 4, "shortest_Å": 2.52, "mean_Å": 2.68}, "Ta": {"count": 6, "shortest_Å": 2.99, "mean_Å": 3.11}}, "charge_e": 0.33, "volume_Å³": 15.0, "moment_μB": 0.0, "atoms_near": "N 0.49 2.25 -0.28; Ru 2.22 -0.65 -1.00; Ru 1.81 -0.12 1.92; Ru -2.24 0.93 1.22; N 0.51 -1.74 2.13; Ru 0.20 2.09 1.95; Ta -1.46 2.55 -0.54; Ta -2.76 -1.20 -0.03; N -2.28 -0.81 -1.91; Ta -1.25 -1.10 2.64; Ta 0.98 1.93 -2.29; Ta 2.43 1.97 0.39; Ta 0.89 -2.58 -1.69; Ru -1.72 0.95 -2.61; Ru 0.75 -0.29 -3.49"}, "host_atoms_displaced_over_1_Å_at_the_start": {"N": 3, "Ta": 2}, "rise_in_the_cell's_pressure_on_insertion_GPa": 4.4, "estimated_change_at_a_relaxed_volume_eV": {"solution_energy": -0.36, "barrier": -0.29}, "at_the_top": {"neighbours": {"N": {"count": 1, "shortest_Å": 2.04, "mean_Å": 2.04}, "Ru": {"count": 3, "shortest_Å": 2.25, "mean_Å": 2.55}, "Ta": {"count": 4, "shortest_Å": 2.79, "mean_Å": 2.9}}, "charge_e": 0.44, "volume_Å³": 14.0, "moment_μB": 0.0}, "moving_most_across_the_top": "the guest", "at_the_end": {"neighbours": {"Ru": {"count": 5, "shortest_Å": 2.63, "mean_Å": 2.71}, "Ta": {"count": 5, "shortest_Å": 2.65, "mean_Å": 2.93}}, "charge_e": -0.03, "volume_Å³": 14.6, "moment_μB": 0.0}, "jump_Å": 2.69, "neighbours_left_behind": 7, "other_atoms_that_moved_over_1_Å": ["Ru 2.4"], "band": [[0.0, 0.0], [0.1, 0.26], [0.3, 0.8], [0.5, 1.78], [0.6, 3.02], [0.8, 2.8], [0.8, 2.77], [1.1, 3.22], [1.8, 2.38], [2.6], [2.7, 0.83]], "other_bands'_tops_eV": ["3.75", "3.76 (unfinished)", "4.00 (unfinished)", "4.49 (unfinished)"], "moved_with_spin": false, "rise_in_the_cell's_pressure_from_start_to_top_GPa": 1.45}}, {"cell": 2, "doubts": ["Some of these results are doubtful; see the notes after them."], "solution_energy_eV": {"r²SCAN": 0.63, "PBEsol": 0.18, "RPBE": 0.59}, "barrier_eV": {"r²SCAN": 1.06, "PBEsol": 0.98, "RPBE": 0.99}, "top_over_the_element_eV": {"r²SCAN": 1.69, "PBEsol": 1.17, "RPBE": 1.58}, "end_over_start_eV": {"r²SCAN": 0.75, "PBEsol": 0.58, "RPBE": 0.57}, "log10_of_the_hop's_rate_per_s": {"100 °C": {"r²SCAN": -1.4, "PBEsol": -0.4, "RPBE": -0.4, "spread": 1.0}, "400 °C": {"r²SCAN": 5.2, "PBEsol": 5.8, "RPBE": 5.8, "spread": 0.6}}, "in_r²SCAN": {"start's_distance_from_the_void_Å": 1.5, "at_the_start": {"neighbours": {"N": {"count": 2, "shortest_Å": 2.06, "mean_Å": 2.1}, "Ru": {"count": 1, "shortest_Å": 2.6, "mean_Å": 2.6}, "Ta": {"count": 5, "shortest_Å": 2.7, "mean_Å": 2.86}}, "charge_e": 0.38, "volume_Å³": 15.9, "moment_μB": 0.0, "atoms_near": "N -1.27 -0.52 1.53; N 1.05 -1.65 0.85; Ru 0.99 2.25 0.86; Ta 0.85 -0.33 2.54; Ta -1.02 2.39 -0.79; Ta 1.72 1.41 -1.76; Ta -0.90 -2.57 1.27; Ta -3.00 0.06 0.52; N 1.23 -0.35 -2.82; N -0.10 2.03 -2.59; Ru 3.25 0.66 0.31; Ta -0.75 0.19 -3.39"}, "host_atoms_displaced_over_1_Å_at_the_start": {}, "rise_in_the_cell's_pressure_on_insertion_GPa": 0.66, "estimated_change_at_a_relaxed_volume_eV": {"solution_energy": -0.01, "barrier": -0.05}, "at_the_top": {"neighbours": {"N": {"count": 1, "shortest_Å": 1.97, "mean_Å": 1.97}, "Ru": {"count": 3, "shortest_Å": 2.39, "mean_Å": 2.63}, "Ta": {"count": 4, "shortest_Å": 2.55, "mean_Å": 2.78}}, "charge_e": 0.23, "volume_Å³": 14.9, "moment_μB": 0.0, "atoms_near": "N -0.46 -1.84 0.53; Ru 2.24 0.40 -0.71; Ru -0.67 2.29 0.38; Ta -1.04 -0.43 2.29; Ta -0.08 1.50 -2.27; Ta 1.53 -2.27 -0.42; Ta 1.78 1.80 1.72; Ru 1.67 -0.68 2.50; N -2.92 -0.61 1.08; N -0.41 -0.39 -3.22; N 2.24 -1.14 -2.13"}, "moving_most_across_the_top": "N, 5.7 Å from the guest", "at_the_end": {"neighbours": {"N": {"count": 1, "shortest_Å": 1.96, "mean_Å": 1.96}, "Ru": {"count": 2, "shortest_Å": 2.38, "mean_Å": 2.4}, "Ta": {"count": 4, "shortest_Å": 2.56, "mean_Å": 2.74}}, "charge_e": 0.2, "volume_Å³": 14.9, "moment_μB": 0.0}, "jump_Å": 1.8, "neighbours_left_behind": 4, "other_atoms_that_moved_over_1_Å": ["N 1.2"], "band": [[0.0, 0.0], [0.3, 0.16], [0.8, 0.56], [1.3, 0.87], [1.6, 0.87], [1.7, 0.93], [1.7, 1.03], [1.7, 0.85], [1.8, 0.78]], "other_bands'_tops_eV": ["1.06", "1.20 (unfinished)", "1.31 (unfinished)", "1.74 (unfinished)", "2.09 (unfinished)", "3.26 (unfinished)"], "moved_with_spin": false, "rise_in_the_cell's_pressure_from_start_to_top_GPa": 1.08}, "notes_on_the_results": {"doubts": ["The motion across the top is chiefly that of other atoms, so the barrier of the hopping atom's own step may differ."]}}, {"cell": 2, "doubts": ["Some of these results are doubtful; see the notes after them."], "solution_energy_eV": {"r²SCAN": 1.45, "PBEsol": 1.19, "RPBE": 1.41}, "barrier_eV": {"r²SCAN": 1.03, "PBEsol": 1.01, "RPBE": 0.89}, "top_over_the_element_eV": {"r²SCAN": 2.47, "PBEsol": 2.2, "RPBE": 2.3}, "end_over_start_eV": {"r²SCAN": -0.95, "PBEsol": -0.83, "RPBE": -0.9}, "log10_of_the_hop's_rate_per_s": {"100 °C": {"r²SCAN": -1.0, "PBEsol": -0.8, "RPBE": 0.9, "spread": 1.9}, "400 °C": {"r²SCAN": 5.5, "PBEsol": 5.6, "RPBE": 6.5, "spread": 1.0}}, "in_r²SCAN": {"start's_distance_from_the_void_Å": 2.7, "at_the_start": {"neighbours": {"N": {"count": 1, "shortest_Å": 2.11, "mean_Å": 2.11}, "Ru": {"count": 3, "shortest_Å": 2.5, "mean_Å": 2.64}, "Ta": {"count": 5, "shortest_Å": 2.53, "mean_Å": 2.68}}, "charge_e": 0.06, "volume_Å³": 12.8, "moment_μB": 0.0, "atoms_near": "N 1.91 0.40 0.81; Ru -1.18 -0.99 1.97; Ru -2.29 -0.78 -0.67; Ta 0.44 -2.49 0.06; Ta -1.90 1.69 0.39; N -0.14 2.12 1.47; Ta 2.31 -0.20 -1.28; Ta -0.73 0.91 -2.57; Ta 0.86 0.77 2.58; Ru -0.10 -1.87 -2.22; N 1.24 1.13 -2.48; N -0.83 2.71 -1.24; N 2.54 -2.03 -0.21"}, "host_atoms_displaced_over_1_Å_at_the_start": {"N": 1}, "rise_in_the_cell's_pressure_on_insertion_GPa": 2.2, "estimated_change_at_a_relaxed_volume_eV": {"solution_energy": -0.1, "barrier": -0.08}, "at_the_top": {"neighbours": {"Ru": {"count": 5, "shortest_Å": 2.41, "mean_Å": 2.63}, "Ta": {"count": 4, "shortest_Å": 2.59, "mean_Å": 2.8}}, "charge_e": -0.15, "volume_Å³": 15.0, "moment_μB": 0.0, "atoms_near": "Ru -2.35 -0.09 -0.53; Ru 1.57 -0.97 -1.68; Ta 2.24 -1.05 0.78; Ru 0.27 -0.05 2.60; Ta -0.28 2.52 0.97; Ru -2.06 -0.31 1.84; Ru -0.19 -2.41 1.53; Ta 0.89 1.85 -2.08; Ta -0.90 -0.85 -2.71; Ta 0.25 -3.32 -0.97; N 3.17 0.91 1.17; N -1.57 -2.67 -1.65; Ta -2.54 -2.55 0.14"}, "moving_most_across_the_top": "Ru, 5.2 Å from the guest", "at_the_end": {"neighbours": {"Ru": {"count": 5, "shortest_Å": 2.54, "mean_Å": 2.67}, "Ta": {"count": 5, "shortest_Å": 2.76, "mean_Å": 2.86}}, "charge_e": -0.11, "volume_Å³": 14.7, "moment_μB": 0.0}, "jump_Å": 2.2, "neighbours_left_behind": 3, "other_atoms_that_moved_over_1_Å": ["Ru 2.2", "Ru 2.2", "Ru 1.5"], "band": [[0.0, 0.0], [0.4, 0.43], [0.8, 0.93], [1.2, 0.9], [1.7, 0.88], [1.7, 0.95], [1.8, 0.97], [1.9, 1.08], [2.0, 1.01], [2.1, 0.16], [2.2, -1.0]], "other_bands'_tops_eV": ["1.19", "1.22 (unfinished)", "1.22 (unfinished)", "1.34 (unfinished)", "1.55 (unfinished)"], "moved_with_spin": false, "rise_in_the_cell's_pressure_from_start_to_top_GPa": 0.76}, "notes_on_the_results": {"doubts": ["The motion across the top is chiefly that of other atoms, so the barrier of the hopping atom's own step may differ."]}}, {"cell": 3, "took_the_site_of_a_host_atom": "N", "doubts": ["Some of these results are doubtful; see the notes after them."], "solution_energy_eV": {"RPBE": 1.07}, "barrier_eV": {"r²SCAN": 1.39, "PBEsol": 1.45, "RPBE": 1.26}, "top_over_the_element_eV": {"r²SCAN": 2.2, "PBEsol": 2.26, "RPBE": 2.33}, "end_over_start_eV": {"r²SCAN": 0.0, "PBEsol": 0.09, "RPBE": 0.06}, "log10_of_the_hop's_rate_per_s": {"100 °C": {"r²SCAN": -5.9, "PBEsol": -6.7, "RPBE": -4.1, "spread": 2.6}, "400 °C": {"r²SCAN": 2.7, "PBEsol": 2.3, "RPBE": 3.7, "spread": 1.4}}, "in_r²SCAN": {"start's_distance_from_the_void_Å": 2.5, "at_the_start": {"neighbours": {"Ru": {"count": 3, "shortest_Å": 2.32, "mean_Å": 2.59}, "Ta": {"count": 6, "shortest_Å": 2.58, "mean_Å": 2.79}}, "charge_e": -0.35, "volume_Å³": 14.7, "moment_μB": 0.0}, "host_atoms_displaced_over_1_Å_at_the_start": {"N": 1}, "rise_in_the_cell's_pressure_on_insertion_GPa": 2.28, "estimated_change_at_a_relaxed_volume_eV": {"solution_energy": -0.1, "barrier": -0.09}, "at_the_top": {"neighbours": {"N": {"count": 1, "shortest_Å": 2.17, "mean_Å": 2.17}, "Ru": {"count": 4, "shortest_Å": 2.34, "mean_Å": 2.55}, "Ta": {"count": 6, "shortest_Å": 2.5, "mean_Å": 2.91}}, "charge_e": 0.1, "volume_Å³": 12.7, "moment_μB": 0.0, "atoms_near": "N -0.69 -0.21 -2.05; Ru 2.12 0.97 0.23; Ru -0.50 -2.12 -0.95; Ru -1.71 1.59 0.66; Ta -0.56 -0.64 2.35; Ta -0.29 2.05 -1.72; Ta 1.37 -0.71 -2.36; Ta -2.64 0.21 -1.38; Ru -2.73 -1.06 0.84; Ta 0.53 2.69 1.58; N 1.27 -1.35 2.69; Ta 1.36 -2.79 1.16"}, "moving_most_across_the_top": "Ru, 2.3 Å from the guest", "at_the_end": {"neighbours": {"Ru": {"count": 3, "shortest_Å": 2.35, "mean_Å": 2.52}, "Ta": {"count": 5, "shortest_Å": 2.61, "mean_Å": 2.76}}, "charge_e": -0.17, "volume_Å³": 13.9, "moment_μB": 0.0}, "jump_Å": 2.19, "neighbours_left_behind": 5, "other_atoms_that_moved_over_1_Å": ["Ru 2.5"], "band": [[0.0, 0.0], [0.4, 0.43], [0.5, 0.61], [0.4, 0.66], [0.9, 0.89], [1.8, 0.98], [2.3, 1.17], [2.6, 1.46], [2.5, 1.02], [2.4, 0.34], [2.2, 0.0]], "other_bands'_tops_eV": ["2.79", "1.76 (to no well)", "2.45 (to no well)", "1.69 (unfinished)", "1.89 (unfinished)"], "moved_with_spin": false, "rise_in_the_cell's_pressure_from_start_to_top_GPa": 0.89}, "notes_on_the_results": {"doubts": ["The motion across the top is chiefly that of other atoms, so the barrier of the hopping atom's own step may differ."]}}, {"cell": 3, "doubts": ["Some of these results are doubtful; see the notes after them."], "solution_energy_eV": {"r²SCAN": 0.96, "PBEsol": 0.81, "RPBE": 1.05}, "barrier_eV": {"r²SCAN": 0.53, "PBEsol": 0.5, "RPBE": 0.42}, "top_over_the_element_eV": {"r²SCAN": 1.5, "PBEsol": 1.31, "RPBE": 1.47}, "end_over_start_eV": {"r²SCAN": -0.14, "PBEsol": -0.11, "RPBE": -0.15}, "log10_of_the_hop's_rate_per_s": {"100 °C": {"r²SCAN": 5.7, "PBEsol": 6.1, "RPBE": 7.2, "spread": 1.5}, "400 °C": {"r²SCAN": 9.1, "PBEsol": 9.4, "RPBE": 10.0, "spread": 0.9}}, "in_r²SCAN": {"start's_distance_from_the_void_Å": 0.6, "at_the_start": {"neighbours": {"Ru": {"count": 2, "shortest_Å": 2.41, "mean_Å": 2.41}, "Ta": {"count": 7, "shortest_Å": 2.51, "mean_Å": 2.77}}, "charge_e": -0.6, "volume_Å³": 14.6, "moment_μB": 0.0, "atoms_near": "Ru 0.53 1.57 -1.74; Ru 0.11 -2.41 0.19; Ta -0.86 1.68 1.66; Ta 1.40 -0.47 2.04; Ta -0.81 -0.93 -2.28; Ta 2.30 -0.72 -1.13; N -2.55 0.30 1.26; Ta -2.38 -1.66 0.33; Ta -2.50 1.40 -0.64; N -2.59 -0.51 -1.41; N -0.39 -0.05 3.04; N 2.57 1.43 -1.15; Ta 2.10 2.38 0.58; N -1.45 2.20 -2.27; N 0.67 3.40 -0.63; N -1.69 3.15 0.38"}, "host_atoms_displaced_over_1_Å_at_the_start": {"N": 1}, "rise_in_the_cell's_pressure_on_insertion_GPa": 2.35, "estimated_change_at_a_relaxed_volume_eV": {"solution_energy": -0.11, "barrier": -0.02}, "at_the_top": {"neighbours": {"Ru": {"count": 2, "shortest_Å": 2.4, "mean_Å": 2.42}, "Ta": {"count": 7, "shortest_Å": 2.51, "mean_Å": 2.79}}, "charge_e": -0.59, "volume_Å³": 14.9, "moment_μB": 0.0}, "moving_most_across_the_top": "N, 4.8 Å from the guest", "at_the_end": {"neighbours": {"Ru": {"count": 4, "shortest_Å": 2.4, "mean_Å": 2.62}, "Ta": {"count": 4, "shortest_Å": 2.49, "mean_Å": 2.74}}, "charge_e": -0.24, "volume_Å³": 14.9, "moment_μB": 0.0}, "jump_Å": 2.07, "neighbours_left_behind": 5, "other_atoms_that_moved_over_1_Å": ["Ta 1.5"], "band": [[0.0, 0.0], [0.2, 0.52], [0.3, 0.37], [0.6, 0.24], [1.0, 0.06], [1.3, -0.03], [2.0, -0.12], [2.1, -0.12]], "other_bands'_tops_eV": ["0.52", "1.49", "1.56", "1.56 (unfinished)", "1.59 (unfinished)"], "moved_with_spin": false, "rise_in_the_cell's_pressure_from_start_to_top_GPa": 0.18}, "notes_on_the_results": {"doubts": ["The motion across the top is chiefly that of other atoms, so the barrier of the hopping atom's own step may differ."]}}], "run_times": ["a search for paths on the learned potential PET-MAD-S 1.6 (109 atoms): 6,447 s on 16 vCPUs (AMD EPYC).", "r²SCAN relaxations and elastic bands in our DFT code, for a guest in a void, 15 runs (109 atoms): 62 to 156 s each on one H100.", "searches for saddles and their ends with a learned potential, and not DFT, 6 runs (109 atoms): 56 to 124 s each on one shared H100.", "searches for lower electronic states, and single points in r²SCAN, PBEsol and RPBE, in our DFT code, 7 runs (108 to 109 atoms): 48 to 159 s each on one H100.", "a search for paths on the learned potential PET-MAD-S 1.6, 3 runs (109 atoms): 1,449 to 3,280 s each on 4 vCPUs (AMD EPYC, Intel Xeon).", "r²SCAN relaxation of an element's crystal in our DFT code (4 atoms): 23 s on 8 vCPUs (AMD EPYC).", "PBEsol relaxation of an element's crystal in our DFT code (4 atoms): 18 s on 8 vCPUs (AMD EPYC).", "RPBE relaxation of an element's crystal in our DFT code (4 atoms): 18 s on 8 vCPUs (AMD EPYC).", "searches for lower electronic states, and single points in r²SCAN, PBEsol and RPBE, in our DFT code, 2 runs (108 atoms): 45 to 55 s each on one H200."]}